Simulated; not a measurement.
{"formula": "Hf6SnSb2", "space_group": "P-62m", "property": "Bader charges", "method": {"name": "r²SCAN, with Bader's analysis of the density", "program": "our DFT code", "known_error": "In our tests on over 100 crystals, our DFT code's and VASP's mean charges of an element differed by 0.01 e in the median, and by about 0.3 e at most, in perchlorates, where our DFT code's match a calculation with all the electrons."}, "notes": ["A Bader charge is not an oxidation state: in a salt it's usually smaller, and in an alloy it also counts how the atoms share the space.", "Our own script averages the atoms' charges, and gives any maximum of the density on a bond between two like atoms of a non-metal or metalloid to those atoms.", "Electrons between the atoms, as in an electride, count as an atom's unless the density has a maximum there.", "The values leave out spin–orbit coupling."], "values": {"mean_charges_e": {"Hf": 0.95, "Sn": -1.94, "Sb": -1.87}, "mean_basin_volumes_Å3": {"Hf": 18.3, "Sn": 27.1, "Sb": 30.4}}, "structure": {"cell": {"a": 7.564, "c": 3.993}, "sites": [["Hf", "3f", 0.4063, 0, 0], ["Hf", "3g", 0.7446, 0, 0.5], ["Sn", "1a", 0, 0, 0], ["Sb", "2d", "1/3", "2/3", 0.5]], "relaxed_in": "r²SCAN", "starting_structure": "a calculated one from the Alexandria database"}, "ground_state": {"method": "r²SCAN", "program": "our DFT code", "energy_above_hull_meV_per_atom": 42, "magnetic_order": "none"}, "run_times": {"this_property": ["Our DFT code, r²SCAN single point with Bader charges (9 atoms, 637 k-points): 69 s on 4 vCPUs (Intel Xeon)."]}}